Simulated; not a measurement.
{"formula": "NaSbO3", "space_group": "Fd-3m", "property": "lattice thermal conductivity", "of": {"temperature_K": 300}, "method": {"name": "the phonons' Boltzmann equation with three-phonon, four-phonon and isotope scattering, and wave-like tunnelling between branches, on forces from r²SCAN", "program": "The DFT code, phono3py 4.13 and FourPhonon 1.3, with our own scripts for the force constants", "known_error": "In our test of r²SCAN near 300 K on 44 crystals that are bonded in three dimensions, it lay typically 13% above single crystals' measured values and 50% above polycrystals', and one in ten was off by a factor of 2."}, "notes": ["The crystal is taken as perfectly ordered, and any mixing of its elements on one kind of site, as in a solid solution, would usually lower the conductivity, and greatly if their masses differ widely.", "The conductivity is a mean over directions, for the perfect lattice as it is at 0 K, whether or not that survives to this temperature.", "The force constants were fitted to the forces in 34 randomly displaced supercells, with Born charges found by perturbation theory with r²SCAN.", "The strongest bonds set the cubic forces' share, which says little of a loosely held atom.", "The carriers' medians are weighted by the heat that each mode carries, and that of the free path needn't be the product of the other two. These medians follow whichever modes still carry the heat, so more scattering can raise them.", "Branches are counted from the lowest at each wavevector.", "The phonons' mesh has 343 wavevectors, and a listed mode's share of the heat is that of all its equivalent wavevectors together. The modes nearest Γ also stand for the longer waves that the mesh misses, so their shares, and those of the lowest frequencies, depend on the mesh. The four-phonon rates are sampled at random, so the lifetime and share of a mode that is scattered mostly that way can be far off.", "Tunnelling between branches is in the conductivity, and is left out of the shares of the heat and of the medians.", "Wavevectors q are in the reciprocal axes of the conventional cell.", "The values leave out spin–orbit coupling.", "The remaining notes are on the crystal's structure and ground state.", "A real form can lie above another if it is made at high pressure or temperature. DFT can also misrank two forms, as r²SCAN puts rutile above anatase, and hcp Co above bcc.", "The gap in r²SCAN is typically 20 to 30% too narrow, by our tests."], "caution": "The crystal's structure or ground state is in some doubt; see the notes after the results.", "values": {"conductivity_W_per_m_K": 3.8, "isotopically_pure_conductivity_W_per_m_K": 3.8, "conductivity_in_100_nm_grains_W_per_m_K": 2.9, "frequency_below_which_heat_is_carried_in_100_nm_grains_cm-1": {"50%": 80, "90%": 323}, "percent_of_heat_by_the_lowest_three_branches_in_100_nm_grains": 73, "lattice_thermal_diffusivity_mm2_per_s": 1.6, "isochoric_heat_capacity_MJ_per_m3_K": 2.37, "heat_carriers": {"median_free_path_nm": 31, "median_speed_km_per_s": 3.7, "median_lifetime_ps": 8.8, "percent_of_heat_capacity_that_carries_half_the_heat": 0.64}, "frequency_below_which_heat_is_carried_cm-1": {"50%": 74, "90%": 269}, "percent_of_heat_by_frequency_cm-1": {"0 to 50": 21, "50 to 100": 55, "100 to 150": 8, "150 to 200": 3, "200 to 250": 2, "250 to 300": 2, "300 to 350": 2, "350 to 400": 1, "400 to 450": 2, "over 450": 4}, "percent_of_heat_by_branch": {"1": 21, "2": 30, "3": 28, "4": 1, "5": 0, "6": 0, "7 to 60": 18}, "modes_that_carry_the_most_heat": [{"branch": 3, "at": "q = (1/7, 1/7, 1/7)", "equivalent_wavevectors": 8, "frequency_cm-1": 57, "speed_km_per_s": 6.9, "lifetime_ps": 8.8, "percent_of_heat": 8.2}, {"branch": 3, "at": "q = (2/7, 0, 0)", "equivalent_wavevectors": 6, "frequency_cm-1": 62, "speed_km_per_s": 6.4, "lifetime_ps": 11, "percent_of_heat": 6.3}, {"branch": 1, "at": "q = (1/7, 1/7, 1/7)", "equivalent_wavevectors": 8, "frequency_cm-1": 32, "speed_km_per_s": 3.7, "lifetime_ps": 23, "percent_of_heat": 6.2}, {"branch": 2, "at": "q = (1/7, 1/7, 1/7)", "equivalent_wavevectors": 8, "frequency_cm-1": 32, "speed_km_per_s": 3.7, "lifetime_ps": 23, "percent_of_heat": 6.2}, {"branch": 3, "at": "q = (2/7, 2/7, 0)", "equivalent_wavevectors": 12, "frequency_cm-1": 86, "speed_km_per_s": 5.3, "lifetime_ps": 9.4, "percent_of_heat": 6.1}, {"branch": 2, "at": "q = (3/7, 1/7, 1/7)", "equivalent_wavevectors": 24, "frequency_cm-1": 62, "speed_km_per_s": 3.8, "lifetime_ps": 9.0, "percent_of_heat": 5.3}, {"branch": 2, "at": "q = (3/7, 3/7, 1/7)", "equivalent_wavevectors": 24, "frequency_cm-1": 78, "speed_km_per_s": 3.4, "lifetime_ps": 9.3, "percent_of_heat": 3.9}, {"branch": 3, "at": "q = (3/7, 1/7, 1/7)", "equivalent_wavevectors": 24, "frequency_cm-1": 98, "speed_km_per_s": 4.4, "lifetime_ps": 4.9, "percent_of_heat": 3.9}], "heat_capacity_weighted_anharmonic_linewidth_percent_of_frequency": 3.6, "that_linewidth_without_four_phonon_scattering_percent": 2.2, "cubic_forces_at_classical_thermal_displacements_percent_of_harmonic": 14, "four_phonon_percent_of_heat_carrying_phonons_scattering": 16, "tunnelling_percent_of_conductivity": 14}, "structure": {"origin_choice": 2, "cell": {"a": 10.261}, "sites": [["Na", "16c", 0, 0, 0], ["Sb", "16d", 0.5, 0.5, 0.5], ["O", "48f", 0.4236, 0.125, 0.125]], "relaxed_in": "r²SCAN", "starting_structure": "a calculated one from the Materials Project"}, "ground_state": {"method": "r²SCAN", "program": "dft", "energy_above_hull_meV_per_atom": 40, "magnetic_order": "none"}, "notes_on_the_results": {"notes": ["The conductivity would be 25% higher without four-phonon scattering, and unchanged in the relaxation-time approximation.", "Our own correction for the longest sound waves, which phono3py's mesh samples poorly, gives 15% of the conductivity.", "The grains' walls are taken to scatter every phonon. The conductivity in grains includes 0.53 W/(m K) of tunnelling, which was calculated again with the walls' scattering added to the modes' widths.", "Tunnelling isn't calculated again for the mean values without four-phonon scattering and with one isotope of each element, but is held at 0.53 W/(m K).", "By the fitted force constants, the lowest optical mode at Γ is 118 cm⁻¹, with 93% of its kinetic energy on Na; and the lowest mode of the waves that double the cell, at X, is 63 cm⁻¹, with 50% of its kinetic energy on O and 44% on Sb. A mode can be low because its atoms are heavy, so these shares needn't show which atom is held most loosely.", "A separate calculation of its harmonic spectrum, by frozen waves, found no imaginary mode at its own wavevectors.", "The remaining notes are on the crystal's structure and ground state.", "The crystal lies 40 meV per atom above another structure of this formula, a measured one (COD 9005220) in space group R-3."]}, "run_times": {"this_property": ["Drawing of randomly displaced supercells: 1 s on 4 vCPUs (AMD EPYC).", "r²SCAN single point, 24 runs: from 7 s (100 atoms, 2 k-points) to 29 s (100 atoms, 2×2×2 k-mesh) on 16 vCPUs (Intel Xeon), summing to 5.1 min.", "r²SCAN single point, 14 runs: from 17 s (60 atoms, 4 k-points) to 25 s (80 atoms, 2 k-points) on 4 vCPUs (Intel Xeon), summing to 4.8 min.", "r²SCAN DFPT permittivity and Born charges with their ground state (20 atoms, 4×4×4 k-mesh, further k-points of its own for the field's response): 11 s on 16 vCPUs (Intel Xeon).", "phono3py and FourPhonon, phonon Boltzmann transport with three-phonon scattering and randomly sampled four-phonon processes, after a fit of force constants to given forces (20 atoms, 343 three-phonon q-points): 61 s on 16 vCPUs (Intel Xeon).", "Together these used 2.0 vCPU-hours."]}}